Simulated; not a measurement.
{"formula": "Ti3Sb", "space_group": "Pm-3m", "property": "relaxed structure and formation energy", "method": {"name": "r²SCAN", "program": "dft", "known_error": "On compounds other than oxides and halides in our tests, it missed measured formation enthalpies by 0.06 eV per atom and volumes by 1.6% on average. Its competing phases and elements may have used any of our builds. Put on one zero, their energies agreed within 0.13 meV per atom in nine of ten, but about one magnetic run in fifty ended in another state."}, "notes": ["A learned potential took the relaxation's first steps, and DFT finished it. No distortion of lower symmetry was looked for, except any that an order of spins or orbitals brings, so the crystal may be unstable against one.", "The values with spin–orbit coupling rest on a further run, with no atom moved and the spins started along c. All the others leave it out.", "The hull is built from a list of measured and predicted phases of these elements, in the same method. Most of those were relaxed by a learned potential and then loosely by DFT, which in a few left the potential's cell as it was.", "In our tests the cohesive energies of 22 transition metals missed by 0.4 eV per atom on average, and a compound carries its elements' errors in proportion.", "The states at the Fermi level are averaged over about 0.1 eV.", "The formation energy is relative to ω-Ti (lower in r²SCAN than its usual form) and rhombohedral Sb.", "r²SCAN can give a metal moments that are too large, or that the real one lacks, and can choose the wrong order."], "caution": "Some of these results are doubtful; see the notes after them.", "structure": {"cell": {"a": 4.153}, "sites": [["Ti", "3c", 0, 0.5, 0.5], ["Sb", "1a", 0, 0, 0]], "relaxed_in": "r²SCAN", "before_relaxation": {"source": "a calculated one from the Open Quantum Materials Database", "space_group": "Pm-3m", "cell": {"a": 4.138}, "sites": [["Ti", "3c", 0, 0.5, 0.5], ["Sb", "1a", 0, 0, 0]]}}, "values": {"formation_energy_eV_per_atom": -0.401, "energy_above_hull_meV_per_atom": 43, "cohesive_energy_eV_per_atom": 4.55, "band_gap_eV": 0.0, "states_at_fermi_level_per_eV_per_atom": 1.06, "unenhanced_sommerfeld_coefficient_mJ_per_K2_per_mol_of_atoms": 2.49, "density_g_per_cm3": 6.15, "volume_Å3_per_atom": 17.9, "magnetic_order": "antiferromagnetic", "kind_of_order_is_decided_in_this_method": true, "net_moment_μB_per_formula_unit": 0.0, "formation_energy_with_spin_orbit_eV_per_atom": -0.399, "band_gap_with_spin_orbit_eV": 0.0, "states_at_fermi_level_with_spin_orbit_per_eV_per_atom": 1.06, "dimensions_of_bonding": 3, "is_polar": false, "nearest_neighbours_Å": {"Ti–Sb": 2.94, "Ti–Ti": 2.94}, "neighbours": {"Ti": "8 Ti at 2.94 Å and 4 Sb at 2.94 Å [cuboctahedron]", "Sb": "12 Ti at 2.94 Å [cuboctahedron]"}, "lowest_mixture_of_other_formulas": [{"formula": "Ti2Sb", "space_group": "Cmce", "share_of_atoms": 0.75, "formation_energy_eV_per_atom": -0.551, "structure_is_from": "our own calculations"}, {"formula": "Ti", "share_of_atoms": 0.25}], "energy_above_that_mixture_meV_per_atom": 13}, "measured": ["Measured on Ti3Sb (phase not stated): band gap 0 eV (a metal, no gap).", "Measured on Ti3Sb (A15, Pm-3n): band gap 0 eV (a metal, no gap).", "Measured on Ti3Sb (Pm-3n): volume 17.76 Å³/atom (diffraction)."], "notes_on_the_results": {"notes": ["The crystal lies 43 meV per atom above another structure of this formula, a measured one (COD 1531827) in space group Pm-3n. That structure has a formation energy of −0.444 eV per atom and 17.8 Å³ per atom, and is listed with 8 atoms in its primitive cell. On its own mesh of k-points, that structure's gap is zero in r²SCAN (a full calculation may find another magnetic order, and a gap that differs by about 1 eV).", "In its magnetic order, a distortion strains the crystal by up to 0.4%, which is averaged out in the structure that is given."]}, "run_times": {"relaxation_and_ground_state": ["The learned potential PET-MAD, first guess at the structure, which DFT may not use (4 atoms): 18 s on 4 vCPUs (Intel Xeon).", "r²SCAN single point, 9 runs: from 5 s (4 atoms, 686 k-points, light settings) to 34 s (8 atoms, 432 k-points, spin-polarised, light settings) on 4 vCPUs (Intel Xeon), summing to 2.2 min.", "r²SCAN single point (8 atoms, 12×12×12 k-mesh, spin-polarised): 30 s on 16 vCPUs (Intel Xeon).", "r²SCAN relaxation (4 atoms, 9×9×9 k-mesh, spin-polarised, 4 steps): 11 s on 4 vCPUs (Intel Xeon).", "r²SCAN relaxation, 2 runs (spin-polarised): 10 s (8 atoms, 7×7×7 k-mesh, 5 steps) and 15 s (4 atoms, 3,456 k-points, 4 steps) on 16 vCPUs (Intel Xeon).", "r²SCAN single point with band energies (8 atoms, 12×12×12 k-mesh, bands at 162 k-points, spin-polarised): 11 s on 16 vCPUs (AMD EPYC).", "r²SCAN single point with density of states (8 atoms, 5×5×5 k-mesh, 10×10×10 k-mesh for the density of states, spin-polarised): 10 s on 16 vCPUs (Intel Xeon).", "r²SCAN+SOC single point with density of states (8 atoms, 5×5×5 k-mesh, 10×10×10 k-mesh for the density of states): 83 s on 16 vCPUs (Intel Xeon).", "Together these used 53 vCPU-minutes."]}}